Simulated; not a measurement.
{"formula": "Pt2Si", "space_group": "I4/mmm", "property": "relaxed structure and ground state", "method": {"name": "PBEsol", "program": "dft", "in_general": "The crystal is relaxed with density functional theory in a plane-wave PAW code, using PBEsol, a GGA functional, with spin. DFT starts from a learned potential's guess (PET-MAD or PET-OMat) where that lies near the starting structure, and from the starting structure too where the guess goes far. A few collinear magnetic orders are tried wherever a moment survives, and the relaxation keeps the starting symmetry unless such an order lowers it. All this is at 0 K, for perfectly ordered crystals, without zero-point energy, spin–orbit coupling, a Hubbard U or long-range dispersion forces."}, "structure": {"cell": {"a": 3.932, "c": 5.934}, "sites": [["Pt", "4d", 0, 0.5, 0.25], ["Si", "2a", 0, 0, 0]], "relaxed_in": "PBEsol", "starting_structure": "a measured one from the Crystallography Open Database", "before_relaxation": {"space_group": "I4/mmm", "cell": {"a": 3.948, "c": 5.963}, "sites": [["Pt", "4d", 0, 0.5, 0.25], ["Si", "2a", 0, 0, 0]]}}, "values": {"volume_Å3_per_atom": 15.29, "density_g_per_cm3": 15.14, "formation_energy_eV_per_atom": -0.749, "band_gap_eV": 0.0, "magnetic_order": "none"}, "measured": ["Measured at an unlisted temperature: a = 3.948 Å and c = 5.963 Å (Zeitschrift für Metallkunde 69, 524, 1978; COD 1539010). The relaxed volume is 1.3% smaller."], "notes_on_the_results": {"notes": ["Relaxed Pt₂Si: space group I4/mmm, 3 atoms in the primitive cell, 15.29 Å³ per atom, 15.14 g/cm³", "Neighbours: Pt has 4 Si at 2.46 Å and 6 Pt (4 at 2.78 and 2 at 2.97 Å). Si has 8 Pt at 2.46 Å [cube]. The shortest Si–Si distance is 3.93 Å.", "Formation energy: −0.749 eV per atom, from fcc Pt (space group Fm-3m) and Si (space group Fd-3m).", "Magnetism: no moments. No lower state came from starting with parallel spins.", "Band gap (PBEsol): none, so it is a metal. The density of states at the Fermi level, averaged over about 0.1 eV, is 0.25 per eV per atom."]}, "run_times": {"this_calculation": ["PBEsol single point, 4 runs (3 atoms): from 2 s (9×9×9 k-mesh, light settings) to 3 s (9×9×9 k-mesh, spin-polarised, light settings) on 4 vCPUs (AMD EPYC), summing to 11 s.", "PBEsol relaxation, 2 runs (3 atoms): 5 s (800 k-points, 8 steps) and 10 s (17×17×17 k-mesh, 7 steps) on 4 vCPUs (AMD EPYC).", "PBEsol single point with band energies (3 atoms, 10×10×10 k-mesh, bands at 424 k-points): 4 s on 4 vCPUs (AMD EPYC).", "Together these used 2.0 vCPU-minutes."]}}